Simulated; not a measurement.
{"formula": "CsGaThS4", "space_group": "P2_1/m", "property": "relaxed structure and formation energy", "method": {"name": "r²SCAN+rVV10", "program": "our DFT code"}, "notes": ["A learned potential took the relaxation's first steps, and DFT finished it. No distortion of lower symmetry was looked for, except any that an order of spins or orbitals brings, so the crystal may be unstable against one.", "The values with spin–orbit coupling rest on a further run, with no atom moved. All the others leave it out. In our tests on ThN and ThTe, the coupling raised the formation energy by 0.01 eV per atom in our DFT code, but by 0.06 and 0.03 in VASP.", "The hull is built from a list of measured and predicted phases of these elements, in the same method. Most of those were relaxed by a learned potential and then loosely by DFT, which in a few left the potential's cell as it was.", "In our tests the cohesive energies of Th to Cm missed by up to 1 eV per atom.", "A label such as S1 counts that element's sites, in the structure's order.", "Our list of phases has no other structure of this formula, so none was compared.", "Thorium has no stable isotope, so this crystal is radioactive.", "The gap in r²SCAN+rVV10 is typically 20 to 30% too narrow, by our tests."], "values": {"formation_energy_eV_per_atom": -1.688, "energy_above_hull_meV_per_atom": 43, "cohesive_energy_eV_per_atom": 4.9, "band_gap_eV": 2.56, "gap_is_direct": false, "least_direct_gap_eV": 2.77, "density_g_per_cm3": 4.83, "volume_Å3_per_atom": 27.67, "magnetic_order": "none", "formation_energy_with_spin_orbit_eV_per_atom": -1.688, "band_gap_with_spin_orbit_eV": 2.56, "least_direct_gap_with_spin_orbit_eV": 2.77, "dimensions_of_bonding": 3, "is_polar": false, "nearest_neighbours_Å": {"Ga–S": 2.23, "Th–S": 2.78, "Cs–S": 3.39}, "neighbours": {"Cs": "9 S at 3.39 to 4.17 Å and 1 Ga at 3.90 Å [2 more S at 4.79 Å]", "Ga": "4 S (1 at 2.23 and 3 at 2.27 Å) and 2 Th at 3.38 and 3.46 Å [GaS₄ tetrahedron, angles 100 to 116°]", "Th": "8 S (6 at 2.78 to 2.88 and 2 at 3.57 Å) and 2 Ga at 3.38 and 3.46 Å [1 more S at 4.12 Å]", "S1": "1 Ga at 2.23 Å, 1 Th at 2.80 Å and 4 Cs (2 at 3.57, 1 at 3.59 and 1 at 4.17 Å)", "S2": "1 Ga at 2.27 Å, 3 Th (1 at 2.78 and 2 at 3.57 Å) and 1 Cs at 3.39 Å", "S3": "1 Ga at 2.27 Å, 2 Th at 2.85 and 2.88 Å and 2 Cs at 3.66 and 3.73 Å"}, "lowest_mixture_of_other_formulas": [{"formula": "CsGaS2", "space_group": "C2/c", "share_of_atoms": 0.571, "formation_energy_eV_per_atom": -1.284, "structure_is_from": "OQMD"}, {"formula": "ThS2", "space_group": "Pnma", "share_of_atoms": 0.429, "formation_energy_eV_per_atom": -2.329, "structure_is_from": "the Materials Project"}], "energy_above_that_mixture_meV_per_atom": 43}, "structure": {"cell": {"a": 6.514, "b": 6.687, "c": 9.436, "beta": 109.55}, "sites": [["Cs", "2e", 0.2463, 0.25, 0.4428], ["Ga", "2e", 0.715, 0.25, 0.8304], ["Th", "2e", 0.2653, 0.25, 0.9479], ["S", "2e", 0.9132, 0.25, 0.6785], ["S", "2e", 0.9357, 0.25, 0.0743], ["S", "4f", 0.4793, 0.5095, 0.802]], "relaxed_in": "r²SCAN+rVV10", "before_relaxation": {"source": "a calculated one from the Alexandria database", "space_group": "P2_1/m", "cell": {"a": 6.602, "b": 6.78, "c": 9.631, "beta": 108.6}, "sites": [["Cs", "2e", 0.2375, 0.25, 0.4402], ["Ga", "2e", 0.7235, 0.25, 0.8373], ["Th", "2e", 0.2686, 0.25, 0.9494], ["S", "2e", 0.925, 0.25, 0.6877], ["S", "2e", 0.9425, 0.25, 0.0749], ["S", "4f", 0.4869, 0.5076, 0.8087]]}}, "notes_on_the_results": {"notes": ["Through its 4 S, Ga shares edges with 4 Th. Through its 8 S, Th shares edges with 4 Ga and 4 Th, and corners with 2 Th. That count leaves out Cs.", "The formation energy is relative to bcc Cs, α-Ga, fcc Th and orthorhombic S₈.", "No moments survive from a start with parallel spins.", "The band gap is indirect, from Γ to a point near k = (0.47, 0, −0.2). The least direct gap lies at a point near k = (0.39, 0, −0.12). Here k is in the reciprocal axes of the conventional cell."], "on_the_method": {"known_error": "On compounds with a large volume per atom in our tests, it missed measured formation enthalpies by 0.06 eV per atom and volumes by 1.7% on average. Its competing phases and elements may have used any of our builds. Put on one zero, their energies agreed within 0.13 meV per atom in nine of ten, but about one magnetic run in fifty ended in another state."}}, "run_times": {"relaxation_and_ground_state": ["The learned potential PET-MAD, first guess at the structure, which DFT may not use (14 atoms): 15 s on 4 vCPUs (AMD EPYC).", "Our DFT code, r²SCAN+rVV10 single point, 2 runs (14 atoms): 14 s (18 k-points) and 41 s (24 k-points, spin-polarised) on 4 vCPUs (Intel Xeon).", "Our DFT code, r²SCAN+rVV10 single point (14 atoms, 96 k-points): 11 s on 16 vCPUs (Intel Xeon).", "Our DFT code, r²SCAN+rVV10 relaxation (14 atoms, 24 k-points, 7 steps): 11 s on 16 vCPUs (Intel Xeon).", "Our DFT code, r²SCAN+rVV10 single point with band energies, 3 runs (14 atoms, 24 k-points): from 11 s (bands at 45 k-points) to 19 s (bands at 84 k-points) on 16 vCPUs (Intel Xeon), summing to 45 s.", "Our DFT code, r²SCAN+rVV10+SOC single point with band energies (14 atoms, 18 k-points, bands at 14 k-points): 19 s on 16 vCPUs (Intel Xeon).", "Together these used 28 vCPU-minutes."]}}